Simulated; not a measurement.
{"material": "amorphous Pr₀.₈Al₀.₂O₁.₅ on 4H-SiC", "family": "amorphous insulators on GaN and silicon carbide", "design": {"channel": "4H-SiC", "host": "Pr", "guest": "Al", "share": 0.2, "nitrogen": 0}, "what": "band alignment of amorphous Pr₀.₈Al₀.₂O₁.₅ on 4H-SiC(0001)", "method": "The line-up is the mean of 10 stacks in r²SCAN, and the insulator's edges are the median of 6 vibrating cells in dielectric-dependent PBE0. All were quenched with the learned potential PET-MAD. The channel's edges are HSE06's, with spin–orbit coupling. The code is our DFT code, but for the channel's lattice and spin–orbit shift and the permittivity, which are VASP's. The interfaces are abrupt, with no interlayer. A stack has a gap if r²SCAN gives it over 0.3 eV at its one k-point. The others are averaged in, and the barriers are unsound if they are the majority. The optical permittivity is from r²SCAN in VASP.", "check_against_measurements": {"summary": "Barriers for holes were compared with 18 photoemission values from three groups, mostly of simple oxides on GaN. A change of insulator within one group's values was 0.63 eV off, against 1.03 eV for predicting no change, but among the metal oxides alone it was hardly better than predicting no change. Barriers for electrons failed the same check (1.6 eV off, no better than no change), and oxynitrides, the interface's own dipole and the other properties are unchecked.", "properties": {"barrier for holes": {"bar": "missed, with an error in a change of 0.63 eV, where 0.5 was allowed and predicting no change gives 1.03", "least_change_taken_as_resolved": "0.65 eV"}}, "failed": {"barrier for electrons": "an error in a change of 1.63 eV, against a bar of 0.50 and 1.60 for predicting no change"}}, "known_limit": "Against 12 measured cases on GaN and SiC, ten of this method's conduction edges were within about 0.8 eV, as often high as low. MgO's was about 3 eV too low, and that of an oxide of Al and Ti 1.5 eV too high. So a change in the barrier for electrons between insulators was no better than predicting none. Where our DFT code holds a lanthanide's 4f shell in the core, it uses pslibrary's PAW files with an added f projector. That projector was set by agreement with VASP, so a repeat in VASP isn't wholly independent.", "caveats": ["The learned potential treated Pr as La. DFT has Pr with its 4f shell in the core, so the edges leave out any 4f levels.", "By our own rule, a cell is partly crystallised if its cations' strongest Bragg peak is over half a perfect crystal's. Glassy ones have 0.15 to 0.4 of it, and some lie between.", "The hybrid's gaps of these glasses can miss those of real films by about 2 eV either way. Silica's is 9.9 eV against a measured 8.9 (Afanas'ev and Stesmans, 2000), and MgO's barriers on GaN are 2.3 eV for holes and 0.1 for electrons, against a measured 1.2 and 2.8 (Supardan and colleagues, 2019)."], "percent_of_stacks_with_a_gap": 100.0, "channel_gap_ev": 3.137, "values": {"electron_barrier_ev": 0.188, "hole_barrier_ev": 1.923, "insulator_gap_ev": 5.249, "density_g_cm3": 5.816, "optical_permittivity": 3.878}, "standard_errors_of_sampling": {"electron_barrier_ev": 0.165, "hole_barrier_ev": 0.152, "insulator_gap_ev": 0.107, "density_g_cm3": 0.058, "optical_permittivity": 0.035}, "partly_crystallised_but_counted_with_the_rest": {"stacks": "1 of 10", "cells_of_the_glass": "0 of 6"}, "definitions": "The barrier for holes is the channel's valence edge less the insulator's, and that for electrons is the insulator's conduction edge less the channel's. By our own rule, the glass's valence edge passes over one filled level for every 20 anions, which in oxides usually puts it 0.2 to 0.7 eV under the highest, and with nitrogen can put it further. Its conduction edge passes over up to as many empty levels that are spread over fewer than ten atoms.", "run_times": ["r²SCAN and HSE06 on the channel's crystal in our DFT code (8 atoms): 8 s on 16 vCPUs (Intel Xeon).", "melt, quench and vibrations of the glass with PET-MAD, 6 runs (100 atoms): 2,205 to 2,374 s each on 4 vCPUs (AMD EPYC).", "r²SCAN relaxation of the glass in our DFT code, 6 runs (100 atoms): 181 to 1,459 s each on 16 vCPUs (AMD EPYC, Intel Xeon).", "levels of the glass in our DFT code, once with HSE06 and twice with dielectric-dependent PBE0, 6 runs (100 atoms): 278 to 537 s each on 16 vCPUs (AMD EPYC, Intel Xeon).", "melt and quench of the insulator on the channel with PET-MAD, 10 runs (270 atoms): 1,106 to 2,101 s each on 16 vCPUs (AMD EPYC).", "r²SCAN relaxation of the stack in our DFT code, 10 runs (366 atoms): 326 to 868 s each on 16 vCPUs (Intel Xeon)."]}